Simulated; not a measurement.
{"formula": "Ba2LaCu2TaO8", "space_group": "P4/mmm", "property": "surface energy and band edges", "of": {"face": "(1 0 2)", "termination": "half a plane of LaO, with O at 0.58 Å beneath it as cut"}, "method": {"name": "r²SCAN on a slab", "program": "dft", "known_error": "We haven't tested such a face's values against measurement."}, "notes": ["Those differ slightly, which adds to the error of any difference between the runs, and can by itself fail a check.", "The slab was started in the crystal's magnetic order, and no other was tried at the face.", "The surface stress is rough: in our test on one face of a metal, it went from 0.8 to 1.9 N/m with the mesh and the thickness.", "The moments are sizes, for each element's outermost atoms, however deep those lie. Each is within a sphere whose radius is about 0.4 of its atom's shortest bond, so a change in that bond at the face changes the value by that alone.", "The cut leaves half of one plane on each side, and a face that ends in a whole plane can have very different values.", "The cut breaks 17.4 Ba–O (2.83 to 3.07 Å), 7.0 Cu–O (1.99 to 2.32 Å), 7.0 La–O (2.53 Å) and 1.7 Ta–O (1.99 Å) bonds per nm², for the two new faces together.", "The slab's atoms weren't shaken in DFT, so any distortion that orders the orbitals at the face may have been missed. In our tests with a U on six faces whose ions have a choice of orbitals, shaking lowered two surface energies, by 12 and 23%.", "The values leave out spin–orbit coupling.", "The remaining notes are on the crystal's structure and ground state.", "r²SCAN can choose the wrong magnetic order, or give one to a crystal that really has none."], "caution": "Some of these results are doubtful; see the notes after them.", "structure": {"cell": {"a": 3.971, "c": 12.07}, "sites": [["Ba", "2g", 0, 0, 0.3055], ["La", "1a", 0, 0, 0], ["Cu", "2h", 0.5, 0.5, 0.1447], ["Ta", "1d", 0.5, 0.5, 0.5], ["O", "2e", 0, 0.5, 0.5], ["O", "2h", 0.5, 0.5, 0.3373], ["O", "4i", 0, 0.5, 0.1303]], "relaxed_in": "r²SCAN", "starting_structure": "a calculated one from the Materials Project", "slab": {"atoms": 112, "thickness_A": 13.3, "surface_cell": {"a": 7.94, "b": 14.45, "gamma": 90.0}}}, "values": {"surface_energy_J_per_m2": 1.22, "ionisation_energy_eV": null, "electron_affinity_eV": null, "work_function_eV": 4.45, "tensile_surface_stress_averaged_over_directions_N_per_m": 1.0, "outer_atoms_move_out_from_slab_middle_A": {"O": -0.23, "La": -0.23}, "moment_within_spheres_of_topmost_atoms_μB": {"Cu": 0.2}, "their_moment_within_spheres_in_the_crystal_μB": {"Cu": 0.51}}, "ground_state": {"method": "r²SCAN", "program": "dft", "energy_above_hull_meV_per_atom": 0, "magnetic_order": "antiferromagnetic"}, "notes_on_the_results": {"notes": ["Relaxing moves O atoms by up to 1.9 Å, so the values are of a face that has rearranged, and may no longer end as it was cut.", "The slab has no gap. That may be because its faces have states of their own, but also because its d or f electrons have filled other orbitals than in the crystal, so all its values are doubtful.", "A thicker slab gave no result, so no band edges are given, and its other values are from one thin slab alone. A run needed more time or memory than it was given.", "The slab is bare and stoichiometric. A learned potential (PET-OMat) chose its cut and starting positions, from which r²SCAN relaxed it. A reconstruction may have been missed.", "Another cut of this face, which the learned potential puts about as low or lower, wasn't calculated to the end or failed a check.", "The remaining notes are on the crystal's structure and ground state.", "Without a U, the gap in r²SCAN of a compound with moments on an open d shell can be several times too narrow."]}, "run_times": {"this_property": ["The learned potential PET-OMat, first guess at the structure, which DFT may not use (28 atoms): 7 s on 4 vCPUs (Intel Xeon).", "The learned potential PET-OMat, screening and relaxations of candidate slabs, 6 runs: from 11 s (at most 96 atoms) to 14 min (at most 200 atoms, 7 faces) on 16 vCPUs, summing to 27 min.", "r²SCAN relaxation in a fixed cell, 5 runs (spin-polarised, cell with vacuum): from 8.1 min (112 atoms, 6 k-points, 7 steps) to 17 min (168 atoms, 9 k-points, 7 steps) on 16 vCPUs (AMD EPYC), summing to 58 min.", "r²SCAN relaxation in a fixed cell (112 atoms, 15 k-points, spin-polarised, cell with vacuum, 12 steps): 15 min on 32 vCPUs (AMD EPYC).", "r²SCAN single point, 13 runs (spin-polarised): from 14 s (28 atoms, 75 k-points) to 13 min (168 atoms, 8 k-points, cell with vacuum) on 16 vCPUs (AMD EPYC), summing to 45 min.", "r²SCAN single point, 3 runs (28 k-points, spin-polarised, cell with vacuum): from 8.9 min (112 atoms) to 32 min (168 atoms) on 32 vCPUs, summing to 50 min.", "r²SCAN single point with band energies, 2 runs (spin-polarised): 17 s (28 atoms, 75 k-points, bands at 1 k-point) and 22 min (168 atoms, 8 k-points, bands at 15 k-points, cell with vacuum) on 16 vCPUs (AMD EPYC).", "r²SCAN single point with band energies (28 atoms, 18 k-points, bands at 1 k-point, spin-polarised): 28 s on 4 vCPUs (AMD EPYC).", "HSE06 single point with band energies (28 atoms, 18 k-points, bands at 4 k-points, spin-polarised): 75 s on 16 vCPUs (AMD EPYC).", "HSE06 single point, with its SCF unconverged, 2 runs (112 atoms, 3 k-points, spin-polarised, cell with vacuum): 36 to 89 min each on 32 vCPUs (Intel Xeon).", "r²SCAN relaxation in a fixed cell, unfinished (168 atoms, 15 k-points, spin-polarised, cell with vacuum): 11 h on 32 vCPUs (AMD EPYC).", "r²SCAN single point, with its SCF unconverged (140 atoms, 12 k-points, spin-polarised, cell with vacuum): 4.9 h on 16 vCPUs (AMD EPYC).", "r²SCAN single point, 2 runs (140 atoms, spin-polarised, cell with vacuum): 3.8 h (35 k-points) and 4.6 h (12 k-points) on 32 vCPUs.", "Together these used 852 vCPU-hours.", "These runs were for 5 cuts of its faces together."]}}